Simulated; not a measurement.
{"formula": "Ti6PdGaN2", "space_group": "Fm-3m", "property": "orbital make-up of the electronic states", "method": {"name": "r²SCAN, with Löwdin's projections of the states", "program": "our DFT code", "known_error": "In our tests on 61 crystals, our DFT code and VASP agreed within 0.05 eV on a centre and 1 point on a share nine times in ten, but another choice of orbitals often changes a share by 10 to 60% of itself, and typically moves a centre by 0.1 eV, or by 0.3 for an early metal's d and 0.7 for a metal's p."}, "notes": ["Our DFT code projects the states on free atoms' orbitals, made orthogonal by Löwdin's method, and our own script averages over energy, so counts and shares are approximate.", "A shell's centre is the mean energy of the middle 80% of its filled states, over all its element's atoms, and its marks are the means around their 10% and 90% points. Its count includes its share of the bonds, so a formally empty shell has one too.", "What a shell has below the lowest energy that is counted, as in the 2s bands of N, O and F, is left out, so its count can be short.", "Energies are from the Fermi level, and states are counted down to −12 eV, or −17 for Ga 4s. A shell may have gaps between its marks, so its centre is a mean and needn't be a level. Weight in a distant band can pull a mark far out, and the centre too.", "Densities of states are of both spins, and are converged to about 5%, except beside narrow peaks and in dips. Those at the Fermi level are averaged over about 0.1 eV, so beside a steep edge they take in its tail.", "The rest of the states lies in shells that aren't named, such as most elements' outer s, or in no orbital, as between the atoms. Most metals' empty p shells aren't projected on, so their neighbours' counts and shares take in part of that weight."], "caution": "The crystal's structure or ground state is in some doubt; see the notes after the results.", "values": {"filled_shells": {"Ti 3d": {"electrons_per_atom": 2.8, "centre_eV": -2.16, "lower_mark_eV": -5.9, "upper_mark_eV": -0.3}, "Pd 4d": {"electrons_per_atom": 9.2, "centre_eV": -3.54, "lower_mark_eV": -4.1, "upper_mark_eV": -2.3}, "Ga 4s": {"electrons_per_atom": 1.2, "centre_eV": -7.23, "lower_mark_eV": -7.8, "upper_mark_eV": -4.7}, "Ga 4p": {"electrons_per_atom": 2.8, "centre_eV": -2.56, "lower_mark_eV": -4.7, "upper_mark_eV": -1.4}, "N 2p": {"electrons_per_atom": 4.2, "centre_eV": -5.63, "lower_mark_eV": -6.9, "upper_mark_eV": -4.1}}, "states_at_the_fermi_level_per_eV_per_atom": 0.77, "mean_states_per_eV_per_atom_in_ranges_from_the_fermi_level": {"−1.5 to 0 eV": 0.73, "−0.3 to 0 eV": 0.69, "0 to 0.3 eV": 0.66, "0 to 1.5 eV": 0.97}, "shares_at_the_fermi_level_percent": {"Ti 3d": 92, "Pd 4d": 5, "N 2p": 1, "Ga 4p": 1, "the rest": 2}, "states_at_the_fermi_level_per_eV_per_atom_of_its_element": {"Ti 3d": 1.18, "Pd 4d": 0.36, "Ga 4s": 0.003, "Ga 4p": 0.058, "N 2p": 0.03}}, "structure": {"cell": {"a": 8.184}, "sites": [["Ti", "24d", 0, 0.25, 0.25], ["Pd", "4a", 0, 0, 0], ["Ga", "4b", 0.5, 0.5, 0.5], ["N", "8c", 0.25, 0.25, 0.25]], "relaxed_in": "r²SCAN", "starting_structure": "a calculated one, made by putting other elements into a structure from the Materials Project or the Crystallography Open Database and relaxing it with the learned potential PET-OMat"}, "ground_state": {"method": "r²SCAN", "program": "our DFT code", "energy_above_hull_meV_per_atom": 37, "magnetic_order": "ferromagnetic", "kind_of_order_is_decided_in_this_method": false}, "notes_on_the_results": {"notes": ["Within 1.5 eV of the Fermi level the density of states, per eV and atom and averaged over about 0.1 eV, is highest (1.54) at −1.25 eV. It stays above half of that from −1.43 to −0.98 eV. Within 1.5 eV of the Fermi level it is lowest (0.37) at −0.65 eV.", "The remaining notes are on the crystal's structure and ground state.", "The magnetic order is undecided, since the lowest states are too close to rank with confidence. DFT often gives a metal weak moments that the real one lacks, so this one's may not be real."]}, "run_times": {"this_property": ["Our DFT code, r²SCAN single point with density of states (10 atoms, 8×8×8 k-mesh, 14×14×14 k-mesh for the density of states, spin-polarised): 21 s on 16 vCPUs (AMD EPYC)."]}}